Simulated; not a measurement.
{"formula": "Sr3VBr8", "space_group": "C222", "property": "band gap", "method": {"name": "HSE06, without phonons or spin–orbit coupling", "program": "dft", "known_error": "In our tests on 44 magnetic insulators of 3d metals, HSE06 missed the measured gap, mostly an edge of absorption, by 0.7 eV on average, and was usually too wide."}, "notes": ["The least direct gap is taken within one spin.", "HSE06's band edges were sought on its k-mesh, at points where the ground state's bands lie at or near their edges, and where its own levels pointed to a narrower gap. So a place that symmetry doesn't fix is usually taken from those bands, and is only rough.", "Excitations within a partly filled d shell can absorb light far below this gap.", "Coordinates of k are in the reciprocal axes of the conventional cell.", "The remaining notes are on the crystal's structure and ground state.", "r²SCAN+U+rVV10 can choose the wrong magnetic order, or give one to a crystal that really has none."], "caution": "The crystal's structure or ground state is in some doubt; see the notes after the results.", "values": {"band_gap_eV": 4.22, "gap_type": "indirect", "valence_top_at": "zone-boundary point k = (0, 1, 0.5)", "conduction_bottom_at": "near k = (0.47, 0, 0.5)", "least_direct_gap_eV": 4.25, "least_direct_gap_at": "Γ", "sizes_of_the_largest_moments_within_atomic_spheres_μB": {"V": 2.61}}, "structure": {"cell": {"a": 8.471, "b": 12.27, "c": 8.454}, "sites": [["Sr", "2a", 0, 0, 0], ["Sr", "4k", 0.25, 0.25, 0.7429], ["V", "2d", 0, 0, 0.5], ["Br", "4g", 0, 0.2469, 0], ["Br", "4h", 0, 0.2172, 0.5], ["Br", "8l", 0.2288, 0.0024, 0.7229]], "relaxed_in": "r²SCAN+U+rVV10 (U = 1 eV on V)", "starting_structure": "a calculated one from the Alexandria database"}, "ground_state": {"method": "r²SCAN+U+rVV10", "program": "dft", "energy_above_hull_meV_per_atom": 90, "band_gap_eV": 3.18, "magnetic_order": "ferromagnetic", "kind_of_order_is_decided_in_this_method": false}, "notes_on_the_results": {"notes": ["Both edges belong to the majority spin.", "The remaining notes are on the crystal's structure and ground state.", "The magnetic order is undecided, since the lowest states are too close to rank with confidence. The spins lie 7.5 Å or more apart and hardly couple, so they would be paramagnetic at all but the lowest temperatures.", "The gap depends on the order: in r²SCAN+U+rVV10 and on the same k-points, another state, with opposed spins and no net moment, has a gap that is 0.15 eV wider."]}, "run_times": {"this_property": ["HSE06 single point with band energies (12 atoms, 3×3×3 k-mesh, bands at 6 k-points, spin-polarised): 86 s on 16 vCPUs (Intel Xeon)."]}}